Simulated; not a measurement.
{"formula": "HfZrTiNi4As4", "space_group": "Pm", "property": "relaxed structure and formation energy", "method": {"name": "r²SCAN", "program": "dft", "known_error": "On compounds other than oxides and halides in our tests, it missed measured formation enthalpies by 0.06 eV per atom and volumes by 1.6% on average. Its competing phases and elements may have used any of our builds. Put on one zero, their energies agreed within 0.13 meV per atom in nine of ten, but about one magnetic run in fifty ended in another state."}, "notes": ["A learned potential took the relaxation's first steps, and DFT finished it. No distortion of lower symmetry was looked for, except any that an order of spins or orbitals brings, so the crystal may be unstable against one.", "The values with spin–orbit coupling rest on a further run, with no atom moved. All the others leave it out.", "The hull is built from a list of measured and predicted phases of these elements, in the same method. Most of those were relaxed by a learned potential and then loosely by DFT, which in a few left the potential's cell as it was.", "In our tests the cohesive energies of 22 transition metals missed by 0.4 eV per atom on average, and a compound carries its elements' errors in proportion.", "The states at the Fermi level are averaged over about 0.1 eV.", "A label such as Ni1 counts that element's sites, in the structure's order.", "Our list of phases has no other structure of this formula, so none was compared."], "values": {"formation_energy_eV_per_atom": -0.806, "energy_above_hull_meV_per_atom": 14, "cohesive_energy_eV_per_atom": 5.06, "band_gap_eV": 0.0, "states_at_fermi_level_per_eV_per_atom": 0.18, "unenhanced_sommerfeld_coefficient_mJ_per_K2_per_mol_of_atoms": 0.42, "density_g_per_cm3": 8.35, "volume_Å3_per_atom": 15.4, "magnetic_order": "none", "formation_energy_with_spin_orbit_eV_per_atom": -0.805, "band_gap_with_spin_orbit_eV": 0.0, "states_at_fermi_level_with_spin_orbit_per_eV_per_atom": 0.18, "dimensions_of_bonding": 3, "is_polar": true, "nearest_neighbours_Å": {"Ni–As": 2.37, "Ti–As": 2.5, "Hf–Ni": 2.71, "Zr–As": 2.73}, "neighbours": {"Hf": "6 Ni at 2.71 to 2.99 Å, 5 As (2 at 2.72, 1 at 2.76 and 2 at 2.78 Å) and 2 Zr at 3.33 Å [1 more As at 3.46 Å]", "Zr": "5 As (2 at 2.73, 1 at 2.77 and 2 at 2.80 Å), 6 Ni at 2.73 to 3.03 Å, 2 Ti at 3.23 and 3.33 Å and 2 Hf at 3.33 Å [1 more As at 3.60 Å]", "Ti": "5 As (1 at 2.50, 2 at 2.58 and 2 at 2.65 Å), 6 Ni at 2.83 to 3.06 Å and 2 Zr at 3.23 and 3.33 Å", "Ni1 and Ni2": "4 As at 2.38 to 2.49 Å, 2 Ni at 2.61 to 2.78 Å, 2 Ti at 2.85 to 3.01 Å, 2 Zr at 2.81 to 2.91 Å and 1 Hf at 2.71 to 2.99 Å", "Ni3": "4 As (2 at 2.37, 1 at 2.39 and 1 at 2.51 Å), 2 Ni at 2.61 Å, 1 Zr at 2.73 Å, 2 Hf at 2.76 Å and 1 Ti at 3.06 Å [NiAs₄ tetrahedron, angles 105 to 116°]", "Ni4": "4 As (2 at 2.37 and 2 at 2.38 Å), 2 Ni at 2.78 Å, 1 Ti at 2.83 Å, 2 Hf at 2.93 Å and 1 Zr at 3.03 Å", "As1": "4 Ni (2 at 2.37, 1 at 2.48 and 1 at 2.49 Å), 2 Ti at 2.58 Å and 2 Zr at 2.80 Å", "As2": "4 Ni (2 at 2.38, 1 at 2.40 and 1 at 2.43 Å), 2 Ti at 2.65 Å, 2 Zr at 2.73 Å and 1 Hf at 2.76 Å", "As3": "4 Ni (1 at 2.37, 2 at 2.38 and 1 at 2.39 Å), 2 Hf at 2.72 Å and 1 Zr at 2.77 Å", "As4": "4 Ni (1 at 2.37, 2 at 2.41 and 1 at 2.51 Å), 1 Ti at 2.50 Å and 2 Hf at 2.78 Å"}, "shortest_distances_of_other_pairs_Å": {"Hf–Hf": 3.76, "Zr–Zr": 3.76, "Ti–Ti": 3.76}, "lowest_mixture_of_other_formulas": [{"formula": "Hf2TiNi4As4", "space_group": "Pm", "share_of_atoms": 0.5, "formation_energy_eV_per_atom": -0.787, "structure_is_from": "OQMD"}, {"formula": "Zr2Ni3As3", "space_group": "Pnma", "share_of_atoms": 0.364, "formation_energy_eV_per_atom": -0.861, "structure_is_from": "OQMD"}, {"formula": "TiNiAs", "space_group": "Pnma", "share_of_atoms": 0.136, "formation_energy_eV_per_atom": -0.826, "structure_is_from": "the Materials Project"}], "energy_above_that_mixture_meV_per_atom": 14}, "structure": {"cell": {"a": 6.295, "b": 3.756, "c": 7.164, "beta": 90.08}, "sites": [["Hf", "1a", 0, 0, 0], ["Zr", "1b", 0.0607, 0.5, 0.3796], ["Ti", "1b", 0.5525, 0.5, 0.5085], ["Ni", "1a", 0.3807, 0, 0.2505], ["Ni", "1a", 0.8975, 0, 0.6331], ["Ni", "1b", 0.1528, 0.5, 0.7523], ["Ni", "1b", 0.674, 0.5, 0.1282], ["As", "1a", 0.2879, 0, 0.589], ["As", "1a", 0.7543, 0, 0.3186], ["As", "1b", 0.3052, 0.5, 0.0577], ["As", "1b", 0.7591, 0.5, 0.8063]], "relaxed_in": "r²SCAN", "before_relaxation": {"source": "a calculated one from the Open Quantum Materials Database", "space_group": "Pm", "cell": {"a": 6.303, "b": 3.772, "c": 7.238, "beta": 90.02}, "sites": [["Hf", "1a", 0, 0, 0], ["Zr", "1b", 0.0647, 0.5, 0.3785], ["Ti", "1b", 0.556, 0.5, 0.5074], ["Ni", "1a", 0.3837, 0, 0.2493], ["Ni", "1a", 0.896, 0, 0.6338], ["Ni", "1b", 0.1551, 0.5, 0.7522], ["Ni", "1b", 0.6754, 0.5, 0.1285], ["As", "1a", 0.292, 0, 0.589], ["As", "1a", 0.758, 0, 0.3193], ["As", "1b", 0.3065, 0.5, 0.056], ["As", "1b", 0.7553, 0.5, 0.8072]]}}, "notes_on_the_results": {"notes": ["Through its 5 As, Hf shares edges with 2 Hf, 2 Zr and 6 Ni, and corners with 4 Ti and 8 Ni. Through its 5 As, Zr shares edges with 2 Hf, 2 Zr, 2 Ti and 6 Ni, and corners with 4 Ti and 8 Ni. Through its 5 As, Ti shares edges with 2 Zr, 2 Ti and 6 Ni, and corners with 4 Hf, 4 Zr and 8 Ni. Through its 4 As, each Ni shares edges with 1 to 2 Hf, 1 to 2 Zr, 1 to 2 Ti and 2 Ni, and corners with 0 to 3 Hf, 0 to 3 Zr, 0 to 3 Ti and 8 Ni (Ni–As–Ni 102 to 128°).", "The formation energy is relative to hcp Hf, ω-Zr (lower in r²SCAN than its usual form), ω-Ti (lower in r²SCAN than its usual form), ferromagnetic fcc Ni and black As (not its usual form).", "No lower state came from starting with parallel or opposed spins.", "It has no gap, as the valence and conduction bands overlap, by at least 0.28 eV.", "With spin–orbit coupling it has no gap, as the valence and conduction bands overlap by at least 0.26 eV. Without it there is none, as they overlap by at least 0.28 eV. The two overlaps come from different k-points, so a change in them needn't all be the coupling's."]}, "run_times": {"relaxation_and_ground_state": ["The learned potential PET-OMat, first guess at the structure, which DFT may not use (11 atoms): 7 s on 4 vCPUs (Intel Xeon).", "r²SCAN single point, 4 runs (11 atoms): from 23 s (180 k-points, light settings) to 37 s (48 k-points, spin-polarised) on 4 vCPUs (AMD EPYC), summing to 2.1 min.", "r²SCAN single point, 8 runs: from 14 s (11 atoms, 192 k-points, spin-polarised, light settings) to 48 s (22 atoms, 112 k-points, spin-polarised, light settings) on 16 vCPUs (AMD EPYC), summing to 4.3 min.", "r²SCAN relaxation (11 atoms, 216 k-points, 6 steps): 26 s on 16 vCPUs (AMD EPYC).", "r²SCAN single point with band energies, 3 runs (11 atoms, 270 k-points): from 24 s (bands at 40 k-points) to 74 s (bands at 1,165 k-points) on 16 vCPUs (AMD EPYC), summing to 2.2 min.", "r²SCAN single point with density of states (11 atoms, 96 k-points, 768-point k-mesh for the density of states): 27 s on 16 vCPUs (AMD EPYC).", "r²SCAN+SOC single point with density of states (11 atoms, 96 k-points, 768-point k-mesh for the density of states): 1.8 min on 16 vCPUs (AMD EPYC).", "r²SCAN+SOC single point with band energies (11 atoms, 96 k-points, bands at 13 k-points): 31 s on 16 vCPUs (AMD EPYC).", "Together these used 2.7 vCPU-hours."]}}